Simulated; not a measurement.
{"formula": "V3Rh3Pt2", "space_group": "Pmmm", "property": "altermagnetism and spin splitting", "method": {"name": "r²SCAN", "program": "dft", "known_error": "Its classing of a given order agreed with a second analysis for all 137 antiferromagnets in our tests, so it is as sure as the calculated order and structure."}, "notes": ["The values leave out spin–orbit coupling.", "The remaining notes are on the crystal's structure and ground state.", "r²SCAN can give a metal moments that are too large, or that the real one lacks, and can choose the wrong order."], "caution": "The crystal's structure or ground state is in some doubt; see the notes after the results.", "values": {"is_altermagnet": false, "largest_spin_moment_within_a_sphere_μB": 1.4}, "structure": {"cell": {"a": 3.8, "b": 3.828, "c": 7.647}, "sites": [["V", "1a", 0, 0, 0], ["V", "2r", 0, 0.5, 0.2574], ["Rh", "1c", 0, 0, 0.5], ["Rh", "1f", 0.5, 0.5, 0], ["Rh", "1h", 0.5, 0.5, 0.5], ["Pt", "2s", 0.5, 0, 0.2482]], "relaxed_in": "r²SCAN", "starting_structure": "a calculated one from the Alexandria database"}, "ground_state": {"method": "r²SCAN", "program": "dft", "energy_above_hull_meV_per_atom": 37, "magnetic_order": "antiferromagnetic"}, "notes_on_the_results": {"notes": ["In the calculated order, spins are opposed in half of the V1–V2 pairs at 2.75 Å and in all of the V2–V2 pairs at 3.71 Å. An element's sites are numbered as they come in the structure. The real crystal's pattern can be another.", "It isn't an altermagnet, since a translation takes one spin's atoms to the other's, which makes the two spins' bands the same at every k-point. None of the orders that were searched is one.", "The remaining notes are on the crystal's structure and ground state.", "In its magnetic order, a distortion strains the crystal by up to 0.2% and shifts atoms by up to 0.01 Å, which is averaged out in the structure that is given."]}}